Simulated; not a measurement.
{"fragment": "SiH2Cl", "formula": "SiH2Cl", "face": "tetragonal MoSi₂(110)", "about": "Part of a network of reactions for the thermal atomic layer deposition of MoSi2 on itself. The slab was cut from the crystal at rev-vdW-DF2's lattice (a = 3.215, c = 7.867 Å), and is 6.8 Å thick, with its lowest 50% of atoms held and Mo and Si outermost. In rev-vdW-DF2 its surface energy is 8% above that of the lowest face that was tried, (112), at chemical potentials midway between those of the film's equilibria with its two neighbouring solids. In rev-vdW-DF2's tests of this slab with Cl, CO and an adatom, a finer k-mesh than the energies' moved an energy of adsorption by up to 0.005 eV (0.2%), a wider cell (where the site was the same) by 0.007 eV (0.3%), and more held layers by 0.04 eV (2.1%), where the percentages are of those energies' mean size. The film is taken to be this form of the crystal, though it may grow in another, or be amorphous.", "method": "Plane-wave PAW DFT. rev-vdW-DF2 made the structures and vibrations, from starts that learned potentials proposed, and r²SCAN+rVV10, optB88-vdW and RPBE are single points on those structures. optB88-vdW is close kin to rev-vdW-DF2, so their agreement shows little, and RPBE has no dispersion, so it binds large fragments too weakly. A star marks what is adsorbed. Each fragment is alone in its cell on a clean face, where a film that grows is crowded and rough. Energies are electronic, with no zero-point energy unless they say so. The slab is Mo28Si56, with its lowest 42 atoms held, in a cell of 1.25 nm² by 22.5 Å, with a dipole correction. Its k-mesh is 2×2 shifted for structures and 3×3 for energies, which are extrapolated from a Gaussian smearing of 0.2 eV. Each energy had a search for lower electronic states. rev-vdW-DF2's also tested for a magnet, and the other methods have spin only where it found one. Free molecules and solids were relaxed in rev-vdW-DF2 too, in cells and meshes of their own, and each method has one cutoff for them and the slab. Atoms count as bonded within 1.22 times the sum of their covalent radii plus 0.1 Å, and hollows of different stacking aren't told apart. Wavenumbers are with the slab held still, so by the reduced mass the stretch of a bond to one of its atoms is too low, by up to about half where that atom is much the lighter.", "search": "The learned potential PET-MAD relaxed 40 starts, which were made by docking it at random sites. It then tried 16 changes to the lowest. Another learned potential relaxed 96 more starts. DFT relaxed 5 of the proposed structures.", "known_errors": ["Against 9 binding energies of H, O and small molecules on Ru, Rh and Ir, derived from measurements, the mean absolute error was 0.33 eV (29% of the mean size) in rev-vdW-DF2, 0.49 (43%) in r²SCAN+rVV10, 0.33 (29%) in optB88-vdW and 0.29 (25%) in RPBE. In rev-vdW-DF2, all of them were too strong. RPBE's error is mostly that of NH₃ and two alkanes, which it binds too weakly or not at all. In rev-vdW-DF2, 7 differences between them of over 0.2 eV (0.61 on average) were 25% off, and 100% had the right sign. So rev-vdW-DF2 missed our pass mark (0.2 eV and 25%, with differences under 50% off and 85% right in sign). Trends between faces are barely tested. No measured case had a halogen, a precursor or a large ligand, or was on Mo or a compound.", "A random 75 early fragments were searched again, about three times as hard and from another seed. In rev-vdW-DF2 that found a state over 0.1 eV lower (3% of a mean formation energy) in 6 of them, by at most 0.8 eV. The larger ones among them had had about 50 to 65 starts on PET-MAD, where later ones have 112."], "first_starts_that_became_something_else_on_PET-MAD": {"SiH2* + Cl*": 3, "SiCl* + 2 H*": 1, "SiHCl* + H*": 1}, "formation_energy_eV": {"reaction": "SiH4(g) + HCl(g) → SiH2Cl* + 1.5 H2(g)", "rev-vdW-DF2": -2.0, "r²SCAN+rVV10": -2.04, "optB88-vdW": -1.94, "RPBE": -1.28, "range": "0.76 eV, 42% of their mean size (0.10 eV without RPBE)", "signs": "agree"}, "in_rev-vdW-DF2": {"bonded": "Si to 1 Mo and 2 Si; H to 1 Mo", "bonds_to_the_slab_Å": {"Si1–Si(s)": [2.33, 2.89], "Si1–Mo(s)": [2.57], "H3–Mo(s)": [1.84]}, "own_bonds_Å": {"Si1–H2": 1.49, "Si1–H3": 1.7, "Si1–Cl4": 2.11}, "bader_charge_e": -0.33, "bader_charges_e": {"Si1": 1.57, "H2": -0.63, "H3": -0.52, "Cl4": -0.75}, "work_function_eV": {"clean": 4.45, "with_it": 4.76}, "d_band_centre_of_the_bonded_atoms_when_clean_eV": -0.11, "largest_move_of_a_slab_atom_Å": 0.22, "wavenumbers_cm-1": "49 64 123 190 300 450 472 618 733 1098 1481 2146", "poses_and_their_eV_above_it_on_the_structures_mesh": [["Si to 1 Mo and 2 Si; H to 1 Mo", 0.0], ["Si to 1 Mo; Cl to 1 Mo", 0.03], ["Si to 1 Mo and 1 Si; H to 1 Mo", 0.09]], "structure_Å": "Si1 0.00 0.00 2.04; H2 0.83 -0.82 2.97; H3 0.99 1.35 1.78; Cl4 -1.41 0.94 3.30; Si(s) 1.62 -1.27 0.02; Si(s) -1.04 -0.88 0.14; Mo(s) 0.78 1.28 -0.05"}, "run_times": ["a search for a fragment's poses with the learned potential PET-MAD (88 atoms): 123 s on 16 vCPUs (Intel Xeon).", "relaxations with a learned potential, and not DFT (88 atoms): 18 s on one shared H100.", "rev-vdW-DF2 relaxation of a slab, 6 runs (84 to 88 atoms): 23 to 212 s each on 16 vCPUs (AMD EPYC, Intel Xeon).", "rev-vdW-DF2 single point on a slab, with a search for lower electronic states, 4 runs (84 to 88 atoms): 35 to 701 s each on 16 vCPUs (AMD EPYC, Intel Xeon).", "r²SCAN+rVV10 single point on a slab, with a search for lower electronic states, 2 runs (84 to 88 atoms): 133 to 251 s each on 16 vCPUs (AMD EPYC, Intel Xeon).", "optB88-vdW single point on a slab, with a search for lower electronic states, 2 runs (84 to 88 atoms): 63 to 94 s each on 16 vCPUs (Intel Xeon).", "RPBE single point on a slab, with a search for lower electronic states, 2 runs (84 to 88 atoms): 26 to 101 s each on 16 vCPUs (AMD EPYC, Intel Xeon).", "rev-vdW-DF2 force constants of an adsorbate by finite differences in the DFT code (88 atoms): 344 s on 16 vCPUs (AMD EPYC)."]}